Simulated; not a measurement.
{"formula": "GeO", "space_group": "Pca2_1", "property": "point defect", "of": {"defect": "O vacancy"}, "method": {"name": "HSE06 supercell at one k-point, with the atoms held where r²SCAN+rVV10 left them after a search in PBEsol, and corrected for its size", "program": "VASP 6.6.1, with our DFT code for the band gap and the permittivities, and pydefect 0.10.1 for the correction", "known_error": "Seven anion vacancies' levels were 0.5 eV from measured ones on average."}, "notes": ["Charges from +2 to −2 were calculated, in a supercell of 64 atoms whose images lie 10.5 Å apart. There, at one mean-value k-point, away from Γ, VASP relaxed 14 defect structures with PBEsol, and then, with r²SCAN+rVV10, the best at each charge that the defect held. A relaxation stops, often at its first step in the second functional, once it is predicted to gain under 4 meV more in the first or 8 meV in the second, and that gain is counted. One that runs out of steps may have up to 50 meV left. The size correction (after Kumagai and Oba) uses a static permittivity of 8.1 to 11.7 by axis.", "Only the nearest neighbours are listed, so longer bonds may be left out.", "The remaining notes are on the crystal's structure and ground state.", "The gap in r²SCAN+rVV10 is typically 20 to 30% too narrow, by our tests."], "caution": "Some of these results are doubtful; see the notes after them.", "values": {"host_band_gap_eV": 2.71, "stable_charges": [2, 1, 0, -2], "transition_levels": [{"charges": "+2/+1", "above_valence_band_eV": 0.04, "below_conduction_band_eV": 2.67}, {"charges": "+1/0", "above_valence_band_eV": 0.39, "below_conduction_band_eV": 2.32}, {"charges": "0/-2", "above_valence_band_eV": 1.82, "below_conduction_band_eV": 0.89}]}, "structure": {"cell": {"a": 5.054, "b": 5.268, "c": 4.739}, "sites": [["Ge", "4a", 0.0372, 0.22, 0], ["O", "4a", 0.1232, 0.0951, 0.369]], "relaxed_in": "r²SCAN+rVV10", "starting_structure": "a guess, made by putting other elements into another crystal's structure, and relaxing or resizing it with learned potentials"}, "ground_state": {"method": "r²SCAN+rVV10", "program": "our DFT code", "energy_above_hull_meV_per_atom": 170, "magnetic_order": "none"}, "notes_on_the_results": {"notes": ["VASP then ran HSE06 on five of the defect's structures and on the perfect cell, with the atoms held. Those are the states that were stable in r²SCAN or might become so, and the hybrid hasn't tested any other charge. The valence-band top is the perfect cell's highest level, moved by r²SCAN's step from its k-point to the true top, and the gap of 2.7 eV is HSE06's by our DFT code.", "As the Fermi level rises through the gap, the defect's charge goes from +2 to +1, then 0, then −2. (+2/+1) lies 0.04 eV above the valence-band top and 2.67 eV below the conduction-band bottom. (+1/0) lies 0.39 eV above the valence-band top and 2.32 eV below the conduction-band bottom. (0/−2) lies 1.82 eV above the valence-band top and 0.89 eV below the conduction-band bottom. It takes more than one electron at once (negative U), and there the charge −1 lies 0.13 eV higher.", "Counting from the valence-band top, the study from r²SCAN+rVV10's energies, in the same gap, has (+1/0) at 0.30 eV; (0/−2) at 1.73 eV.", "At a charge of +2, its 3 nearest Ge (at first 1.92 to 1.95 Å away) move about 0.6 Å outwards. At a charge of +1, with one unpaired electron and 68% of the atoms' spin on three Ge, its 3 nearest Ge (at first 1.92 to 1.95 Å away) move by up to 0.2 Å inwards. At a charge of 0, its 3 nearest Ge (at first 1.92 to 1.95 Å away) move about 0.2 Å inwards. At a charge of −2, one Ge atom nearby moves 1.2 Å, and then has 1 O at 2.26 Å and 2 Ge at 2.62 to 2.69 Å, while one other Ge atom moves 0.6 Å towards the site.", "That near the valence-band top, and at so high a charge, (+2/+1) may not lie in the gap at all, given the error of the correction for the cell's size.", "HSE06 often makes so wide a gap too narrow, by a few tenths of an eV or, in the widest, by over 2 eV, so levels may lie further from one edge or both than is given, and one just inside the true gap may be missed."]}, "run_times": {"this_property": ["Our DFT code, r²SCAN single point, 2 runs (8 atoms): 8 s (96 k-points) and 16 s (300 k-points) on 4 vCPUs (AMD EPYC).", "Our DFT code, r²SCAN single point with band energies, 2 runs (8 atoms, 96 k-points): 10 s (bands at 21 k-points) and 19 s (bands at 114 k-points) on 4 vCPUs (AMD EPYC).", "Our DFT code, HSE06 single point with band energies (8 atoms, 5×5×5 k-mesh, bands at 2 k-points): 34 s on 16 vCPUs (AMD EPYC).", "Our DFT code, r²SCAN single point with band energies (8 atoms, 192 k-points, bands at 4 k-points): 9 s on 4 vCPUs (AMD EPYC).", "Our DFT code, r²SCAN DFPT Γ-point phonons, permittivity and Born charges with their ground state (8 atoms, 108 k-points, further k-points of its own for the field's response): 20 s on 16 vCPUs (AMD EPYC).", "pydefect, finite-size charge corrections, 18 runs: 2 to 3 s each on 4 vCPUs (AMD EPYC), summing to 37 s.", "Its runs, timed or not, include those on the perfect crystal, and the semilocal search for the defect's structures."]}}